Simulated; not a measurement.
{"formula": "LiCa7Ge3H3", "space_group": "Pnma", "property": "point defect", "of": {"defect": "Mg on Li's site"}, "method": {"name": "r²SCAN supercell at one k-point, searched from several starting structures in PBEsol, corrected for its size, and set against HSE06's band edges", "program": "VASP 6.6.1, with our DFT code for the band edges and the permittivity, and pydefect 0.10.1 for the correction"}, "notes": ["Charges from +1 to −1 were calculated, in a supercell of 112 atoms whose images lie 13.1 Å apart. There, at one mean-value k-point, away from Γ, VASP relaxed ten defect structures with PBEsol, and then, with r²SCAN, the best at each charge that the defect held. A relaxation stops, often at its first step in the second functional, once it is predicted to gain under 4 meV more in the first or 8 meV in the second, and that gain is counted. One that runs out of steps may have up to 50 meV left. The size correction (after Kumagai and Oba) uses a static permittivity of 21 to 31 by axis.", "Only the nearest neighbours are listed, so longer bonds may be left out."], "caution": "Some of these results are doubtful; see the notes after them.", "values": {"host_band_gap_eV": 1.24, "stable_charges": [1, 0], "transition_levels": [{"charges": "+1/0", "above_valence_band_eV": 1.23, "below_conduction_band_eV": 0.01, "kind": "shallow donor"}], "formation_energy_with_fermi_level_at_valence_band_top_eV": {"+1": -0.1, "0": 1.13}, "formation_energy_with_fermi_level_in_mid_gap_eV": 0.52, "growth_for_these_energies": {"favours_the_defect": "most", "chemical_potentials_from_elements_at_0_K_eV": {"Mg": -0.07, "Li": -0.14}, "in_equilibrium_with": ["solid Ca₂Ge from the Materials Project", "solid CaH₂ from the Materials Project", "solid CaMg₂ from the Materials Project", "solid CaMgGe from the Materials Project"]}}, "structure": {"cell": {"a": 9.822, "b": 13.714, "c": 8.727}, "sites": [["Li", "4c", 0.135, 0.25, 0.2443], ["Ca", "4c", 0.3838, 0.25, 0.8047], ["Ca", "8d", 0.0892, 0.1101, 0.945], ["Ca", "8d", 0.1135, 0.6105, 0.6698], ["Ca", "8d", 0.1847, 0.119, 0.5457], ["Ge", "4c", 0.3929, 0.25, 0.4235], ["Ge", "8d", 0.1317, 0.5251, 0.2875], ["H", "4c", 0.0234, 0.25, 0.4597], ["H", "4c", 0.1334, 0.25, 0.748], ["H", "4c", 0.2479, 0.25, 0.0408]], "relaxed_in": "r²SCAN", "starting_structure": "a calculated one from the Materials Project"}, "ground_state": {"method": "r²SCAN", "program": "our DFT code", "energy_above_hull_meV_per_atom": 0, "magnetic_order": "none"}, "notes_on_the_results": {"notes": ["Aligned by the mean electrostatic potential, HSE06's valence-band top lies 0.16 eV below r²SCAN's, and its conduction-band bottom 0.10 eV above r²SCAN's, whose gap is 0.99 eV with the supercell's settings. Unless it is said below, a deep level stays put while those edges move, so its depth changes by that edge's shift.", "The level (+1/0) is shallow: no deeper state of its electron was found by a search that began in PBEsol, and a hydrogen-like model with a calculated band mass of 0.55 free-electron masses binds it by roughly 0.012 eV.", "At a charge of +1, it has 2 H at 2.09 to 2.11 Å and 2 Ge at 2.76 to 2.87 Å, where Li had 2 H at 2.09 to 2.18 Å and 2 Ge at 2.79 to 2.98 Å.", "At a charge of −1 the extra electrons spread widely from each of the search's usual starting structures that settled in PBEsol, whose conduction band lies too low. So four distorted starting structures were relaxed again at a k-point where that band lies 0.13 eV higher. None gave a settled structure with those electrons localised in the gap. A DX centre isn't ruled out.", "H₂ is taken as no richer than at 1000 K and 1 bar, and all else is at 0 K. With the Fermi level less than 0.10 eV above the valence-band top its energy is below zero, so it would form until it had pushed the Fermi level back.", "The remaining notes are on the crystal's structure and ground state.", "At its size, the gap in r²SCAN is typically 20 to 40% too narrow, by our tests, and can be under half the real one."], "on_the_method": {"known_error": "Twenty donors' levels were 0.15 eV from measured ones on average, but the seven deeper than 0.1 eV were 0.4 off and the worst 1.4; formation energies were 0.5 eV off for Schottky and Frenkel pairs, nearly all in halides, and a like calculation of neutral oxygen vacancies was 0.8 eV off."}}, "run_times": {"this_property": ["Our DFT code, r²SCAN single point (56 atoms, 8 k-points): 48 s on 4 vCPUs (Intel Xeon).", "Our DFT code, HSE06 single point with band energies (56 atoms, 4 k-points, bands at 1 k-point): 3.8 min on 32 vCPUs (Intel Xeon).", "Our DFT code, r²SCAN single point with band energies (56 atoms, 24 k-points, bands at 4 k-points): 18 s on 16 vCPUs (AMD EPYC).", "Our DFT code, r²SCAN DFPT Γ-point phonons, permittivity and Born charges with their ground state (56 atoms, 24 k-points, further k-points of its own for the field's response): 9.5 min on 16 vCPUs (AMD EPYC).", "pydefect, finite-size charge corrections, 9 runs: 2 s each on 4 vCPUs, summing to 18 s.", "Its runs, timed or not, include those on the perfect crystal, and any on an element, but not those behind its hull of competing phases."]}}